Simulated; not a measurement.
{"material": "Pt₃Pb on Si(110)", "family": "metallic compounds on silicon and germanium", "design": {"semiconductor": "Si", "face": "(110)", "contact": "Pt3Pb"}, "name": "Pt₃Pb on Si(110)", "semiconductor": "Si", "semiconductor_face": "(110)", "contact": "Pt3Pb", "contact_structure": "relaxed from COD 1523554", "contact_space_group": "Pm-3m", "spin": "none, so any magnetic order is left out", "terminating_element": null, "segregated_element": null, "method": "Periodic cells of alternating semiconductor and contact, each with two interfaces and its own orientation of the contact, which takes the strain. The learned potential PET-MAD chose each cell's endings and arrangement. Our DFT code then relaxed all but the semiconductor's middle in r²SCAN (PAW, 480 eV). A barrier joins r²SCAN's Fermi level to the bulk's HSE06 band edges through the electrostatic potential in that middle, with spin–orbit coupling in the valence edge. It and the interface energy are means of the cell's two interfaces. The interface energy is against the bulk semiconductor and the strained contact, whose strain energy is the learned potential's, at the chemical potentials given, which are in the middle of any range that is left free, and against the pure element for any added atoms. That with no reservoir has each cell at the potentials that favour it least, of those that the two crystals allow. A relaxation has settled once its forces are under 0.12 eV/Å and the next step promises under 0.03 eV, or once they are under 0.35 eV/Å and two steps have gained under 0.03 eV.", "check_against_measurements": {"summary": "This method failed its comparison with measurements on such contacts. Against published barriers of 12 compound contacts on Si and Ge, half of them sputtered nitrides and most with one reading, it was 0.30 eV off (root mean square). The difference between two contacts was 0.36 eV off, which is worse than the 0.26 eV of predicting none, and had the right sign in only 7 of 18 pairs that differ by 0.2 eV or more. Three of the nitrides, including the worst miss, had an amorphous layer at the interface, which the calculation lacks, but it fails without them too. SiGe and interface energies are unchecked. So these values are this method's, and aren't known to be a real contact's.", "properties": {}}, "notes": ["every interface is clean and at 0 K; the search lets the outer 3 to 4 Å of each crystal mix, which for a reactive metal can take up most or all of the contact, as that may be only 11 Å thick", "the search is short and can miss the lowest arrangement, and the barriers have no image lowering or band bending", "the k-mesh is shifted to leave out the zone's centre, so states at a band's very edge aren't sampled; a negative barrier means that the Fermi level lies in the band, and its size is rough", "VASP supplied the band edges' small steps from the k-mesh to the true extrema, and the spin–orbit shift"], "caution": "Some of these results are doubtful; see the notes after them.", "electron_barrier_eV": 0.63, "hole_barrier_eV": 0.49, "hse06_band_gap_eV": 1.12, "interface_energy_J_per_m2": -2.01, "interface_energy_with_no_reservoir_J_per_m2": -1.93, "values_are": "means over the cells", "cells_without_a_result": 0, "barrier_standard_error_eV": 0.07, "barrier_standard_error_is": "from the 0.14 eV by which such a contact's cells usually scatter", "chemical_potentials_against_the_elements_eV": {"Si": 0.0, "Pt": -0.08, "Pb": -0.24}, "cells": [{"contact_face": "(100)", "contact_strains_percent": [5.1, -0.9], "area_angstrom2": 104.6, "formula": "Pb18Pt69Si140", "electron_barrier_eV": 0.69, "hole_barrier_eV": 0.43, "interface_energy_J_per_m2": -1.71, "k_mesh": [4, 2, 1], "largest_force_eV_per_angstrom": 0.112, "relaxation_settled": true, "thickest_mixed_layer_angstrom": 7.1, "contact_atoms": 87, "contact_atoms_over_3.6_angstrom_from_the_semiconductors": 27, "structure_from_the_learned_potential": {"lattice_angstrom": [[-7.693, 5.44, 0.0], [-3.846, -10.879, 0.0], [3.054, 0.094, 41.045]], "species": ["Si", "Pb", "Pb", "Pt", "Pb", "Pb", "Pt", "Pt", "Pt", "Pb", "Pb", "Pt", "Pt", "Si", "Si", "Si", "Pt", "Si", "Pt", "Pt", "Pt", "Si", "Pt", "Si", "Si", "Pt", "Si", "Si", "Pt", "Pt", "Si", "Pt", "Pt", "Si", "Pt", "Pt", "Si", "Si", "Pt", "Pt", "Si", "Si", "Si", "Si", "Si", "Si", "Si", "Si", "Si", "Si", "Si", "Si", "Si", "Si", "Si", "Si", "Si", "Si", "Si", "Si", "Si", "Si", "Si", "Si", "Si", "Si", "Si", "Si", "Si", "Si", "Si", "Si", "Si", "Si", "Si", "Si", "Si", "Si", "Si", "Si", "Si", "Si", "Si", "Si", "Si", "Si", "Si", "Si", "Si", "Si", "Si", "Si", "Si", "Si", "Si", "Si", "Si", "Si", "Si", "Si", "Si", "Si", "Si", "Si", "Si", "Si", "Si", "Si", "Si", "Si", "Si", "Si", "Si", "Si", "Si", "Si", "Si", "Si", "Si", "Si", "Si", "Si", "Si", "Si", "Si", "Si", "Si", "Si", "Si", "Si", "Si", "Si", "Si", "Si", "Si", "Si", "Si", "Si", "Si", "Si", "Si", "Si", "Si", "Si", "Si", "Si", "Pt", "Si", "Si", "Si", "Si", "Pt", "Si", "Pt", "Si", "Pt", "Si", "Si", "Pt", "Pt", "Pt", "Si", "Pt", "Pt", "Pt", "Si", "Si", "Si", "Pt", "Si", "Pt", "Pt", "Si", "Pt", "Si", "Si", "Si", "Si", "Pt", "Si", "Pb", "Pb", "Pt", "Pt", "Pb", "Pt", "Pb", "Pt", "Pb", "Pb", "Si", "Pt", "Pt", "Pt", "Pt", "Pt", "Pt", "Pt", "Pt", "Pt", "Pt", "Pt", "Pt", "Pt", "Pb", "Pt", "Pb", "Pt", "Pb", "Pt", "Pb", "Pt", "Pb", "Pt", "Pb", "Pt", "Pt", "Pt", "Pt", "Pt", "Pt", "Pt", "Pt", "Pt", "Pt", "Pt", "Pt"], "cartesian_positions_angstrom": [[-5.102, -2.119, -16.129], [-7.424, 1.361, -15.56], [-1.607, -0.292, -15.668], [-2.512, -2.995, -15.601], [-3.357, -5.881, -15.325], [-6.848, -7.594, -15.143], [-4.461, 0.488, -15.34], [-6.169, -4.686, -15.312], [-4.146, -8.59, -15.475], [-9.818, -6.361, -15.135], [-8.282, -2.607, -14.745], [-4.534, -2.167, -13.844], [-6.594, -0.328, -13.505], [-5.237, -4.454, -13.167], [-4.872, -8.976, -13.247], [-2.329, -3.276, -13.287], [-7.488, 2.526, -13.096], [-4.847, 1.244, -13.105], [-2.692, 0.132, -13.105], [-10.27, -4.214, -13.247], [-7.528, -5.281, -12.882], [-8.006, 4.85, -12.544], [-3.126, -5.447, -12.528], [-8.441, 0.113, -12.178], [-6.042, -1.851, -11.752], [-4.951, 2.925, -11.481], [-7.827, -3.404, -11.425], [-6.66, -6.988, -11.396], [-4.481, -7.637, -11.347], [-1.864, -1.893, -11.307], [-9.612, -5.708, -11.528], [-4.24, -3.286, -11.142], [-9.471, -1.833, -10.911], [-3.068, 0.096, -10.699], [-7.715, 1.699, -10.457], [-7.601, 5.24, -9.961], [-3.622, -5.674, -9.857], [-7.513, -0.58, -9.82], [-7.699, -5.399, -9.908], [-4.978, -0.896, -9.73], [-5.309, -9.278, -9.816], [-5.485, 1.389, -9.699], [-2.24, -3.693, -9.617], [-9.756, -3.899, -9.592], [-5.663, -4.278, -9.52], [-7.68, 4.146, -7.825], [-7.659, -6.713, -7.891], [-5.72, 2.742, -7.744], [-3.847, -6.744, -7.693], [-5.749, -2.797, -7.658], [-5.749, -8.147, -7.754], [-3.898, -1.326, -7.643], [-7.709, -1.455, -7.645], [-1.947, -2.622, -7.58], [-9.675, -2.737, -7.575], [-5.79, -4.116, -5.721], [-5.762, 1.401, -5.796], [-1.91, -4.089, -5.748], [-5.748, -9.503, -5.805], [-9.616, -4.136, -5.718], [-3.852, 0.049, -5.751], [-7.689, -5.489, -5.824], [-0.0, -0.033, -5.802], [-3.848, -5.421, -5.758], [-7.663, 0.007, -5.784], [-3.846, -1.36, -3.846], [-7.693, -6.8, -3.846], [-7.693, 4.08, -3.846], [-3.846, -6.8, -3.846], [-7.693, -1.36, -3.846], [-5.77, -8.159, -3.846], [-5.77, -2.72, -3.846], [-9.616, -2.72, -3.846], [-1.923, -2.72, -3.846], [-5.77, 2.72, -3.846], [-5.77, -9.519, -1.923], [-5.77, -4.08, -1.923], [-9.616, -4.08, -1.923], [-1.923, -4.08, -1.923], [-5.77, 1.36, -1.923], [-3.846, -5.44, -1.923], [-3.846, 0.0, -1.923], [-7.693, 0.0, -1.923], [0.0, 0.0, -1.923], [-7.693, -5.44, -1.923], [-3.846, -6.8, 0.0], [-3.846, -1.36, 0.0], [-7.693, -1.36, 0.0], [-7.693, 4.08, 0.0], [-7.693, -6.8, 0.0], [-1.923, -2.72, 0.0], [-5.77, -8.159, 0.0], [-5.77, 2.72, 0.0], [-9.616, -2.72, 0.0], [-5.77, -2.72, 0.0], [-1.923, -4.08, 1.923], [-5.77, -9.519, 1.923], [-5.77, 1.36, 1.923], [-9.616, -4.08, 1.923], [-5.77, -4.08, 1.923], [0.0, 0.0, 1.923], [-3.846, -5.44, 1.923], [-7.693, -5.44, 1.923], [-7.693, 0.0, 1.923], [-3.846, 0.0, 1.923], [-7.693, 4.08, 3.846], [-3.846, -6.8, 3.846], [-7.693, -6.8, 3.846], [-7.693, -1.36, 3.846], [-3.846, -1.36, 3.846], [-9.616, -2.72, 3.846], [-1.923, -2.72, 3.846], [-5.77, -2.72, 3.846], [-5.77, 2.72, 3.846], [-5.77, -8.159, 3.846], [-9.628, -4.109, 5.748], [-1.932, -4.099, 5.768], [-5.768, -4.09, 5.754], [-5.775, 1.375, 5.785], [-5.765, -9.488, 5.802], [-7.7, -0.013, 5.779], [-0.019, -0.007, 5.783], [-3.845, 0.022, 5.753], [-7.688, -5.457, 5.78], [-3.848, -5.453, 5.776], [-3.807, -1.35, 7.657], [-7.762, -1.453, 7.653], [-5.751, -2.689, 7.642], [-1.917, -2.754, 7.698], [-9.688, -2.808, 7.69], [-7.736, 4.092, 7.73], [-5.716, -8.152, 7.768], [-3.818, -6.774, 7.718], [-5.782, 2.772, 7.692], [-7.65, -6.798, 7.726], [-3.763, 0.105, 9.5], [-9.771, -4.28, 9.579], [-7.702, -0.008, 9.495], [-5.751, 1.272, 9.481], [-3.819, -5.411, 9.658], [-7.684, -5.387, 9.629], [-5.732, -9.405, 9.798], [-5.714, -4.029, 9.57], [-1.922, -3.941, 9.769], [-0.204, -0.26, 9.836], [-9.668, -2.83, 11.394], [-1.467, -2.114, 11.37], [-7.656, -1.646, 11.336], [-3.903, -6.792, 11.602], [-5.474, -2.583, 11.433], [-7.758, -6.843, 11.483], [-5.851, -8.259, 11.903], [-3.602, -0.978, 11.547], [-6.36, 4.194, 11.598], [-6.449, 1.933, 11.62], [-8.431, 0.598, 11.838], [-2.672, -3.503, 12.827], [-3.973, -9.242, 13.06], [-9.321, -4.341, 13.201], [-2.757, -5.842, 13.596], [-4.92, -4.239, 12.999], [-7.13, -3.479, 13.485], [-3.437, 0.443, 13.461], [0.026, -0.536, 14.089], [-6.983, -6.006, 13.688], [-6.165, -8.233, 14.378], [-8.111, -0.917, 13.763], [-9.246, -6.744, 13.782], [-6.315, 0.754, 13.693], [-4.867, -5.901, 14.852], [-2.064, -2.2, 14.736], [-3.753, -8.009, 15.091], [-7.447, 2.61, 15.003], [-6.357, -1.926, 15.12], [-0.904, 0.802, 15.797], [-2.692, -4.295, 15.534], [-4.109, -1.017, 15.189], [-4.986, 2.158, 15.02], [-9.035, -0.664, 16.131], [-6.824, 0.235, 16.151], [-5.04, -3.961, 17.038], [-8.202, -3.252, 17.138], [-6.227, 2.293, 17.109], [-3.208, 1.264, 16.22], [-10.142, -5.758, 17.29], [-5.075, -0.864, 17.368], [-7.09, -6.783, 17.51], [-1.192, 0.647, 18.091], [-2.066, -2.049, 17.729], [-3.761, -7.415, 17.823], [-8.241, -0.267, 18.369], [-5.132, -5.609, 19.472], [-2.076, -6.669, 19.878], [-2.822, -9.387, 19.61], [-7.823, -4.733, 19.625], [-5.034, 3.258, 19.518], [-6.166, -8.311, 19.607], [-3.526, 0.011, 19.404], [0.036, -1.376, 19.556], [-1.25, -3.918, 19.71], [-6.255, 0.702, 19.362], [-6.968, -2.022, 19.393], [-4.248, -2.848, 19.455], [-3.213, -4.726, 21.607], [-4.259, -7.466, 21.593], [-8.952, -3.062, 21.885], [-9.776, -5.737, 21.612], [-6.978, -6.591, 21.687], [-4.126, 1.572, 21.648], [-1.19, 0.589, 21.235], [-2.363, -1.921, 21.361], [-6.998, 2.369, 21.619], [-7.883, -0.416, 21.765], [-5.098, -1.108, 21.632], [-5.989, -3.844, 21.612], [-4.97, -5.608, 23.723], [-2.287, -6.57, 23.679], [-3.46, -9.266, 23.554], [-7.733, -4.828, 23.734], [-5.044, 3.405, 23.621], [-6.108, -8.378, 23.793], [-3.126, -0.251, 23.666], [-0.427, -1.146, 23.389], [-1.34, -3.892, 23.61], [-6.155, 0.6, 23.655], [-6.764, -2.218, 23.81], [-4.014, -2.9, 23.733]]}, "structure_relaxed_in_r2scan": {"lattice_angstrom": [[-7.693, 5.44, 0.0], [-3.846, -10.879, 0.0], [2.981, 0.225, 41.016]], "species": ["Si", "Pb", "Pb", "Pt", "Pb", "Pb", "Pt", "Pt", "Pt", "Pb", "Pb", "Pt", "Pt", "Si", "Si", "Si", "Pt", "Si", "Pt", "Pt", "Pt", "Si", "Pt", "Si", "Si", "Pt", "Si", "Si", "Pt", "Pt", "Si", "Pt", "Pt", "Si", "Pt", "Pt", "Si", "Si", "Pt", "Pt", "Si", "Si", "Si", "Si", "Si", "Si", "Si", "Si", "Si", "Si", "Si", "Si", "Si", "Si", "Si", "Si", "Si", "Si", "Si", "Si", "Si", "Si", "Si", "Si", "Si", "Si", "Si", "Si", "Si", "Si", "Si", "Si", "Si", "Si", "Si", "Si", "Si", "Si", "Si", "Si", "Si", "Si", "Si", "Si", "Si", "Si", "Si", "Si", "Si", "Si", "Si", "Si", "Si", "Si", "Si", "Si", "Si", "Si", "Si", "Si", "Si", "Si", "Si", "Si", "Si", "Si", "Si", "Si", "Si", "Si", "Si", "Si", "Si", "Si", "Si", "Si", "Si", "Si", "Si", "Si", "Si", "Si", "Si", "Si", "Si", "Si", "Si", "Si", "Si", "Si", "Si", "Si", "Si", "Si", "Si", "Si", "Si", "Si", "Si", "Si", "Si", "Si", "Si", "Si", "Si", "Si", "Pt", "Si", "Si", "Si", "Si", "Pt", "Si", "Pt", "Si", "Pt", "Si", "Si", "Pt", "Pt", "Pt", "Si", "Pt", "Pt", "Pt", "Si", "Si", "Si", "Pt", "Si", "Pt", "Pt", "Si", "Pt", "Si", "Si", "Si", "Si", "Pt", "Si", "Pb", "Pb", "Pt", "Pt", "Pb", "Pt", "Pb", "Pt", "Pb", "Pb", "Si", "Pt", "Pt", "Pt", "Pt", "Pt", "Pt", "Pt", "Pt", "Pt", "Pt", "Pt", "Pt", "Pt", "Pb", "Pt", "Pb", "Pt", "Pb", "Pt", "Pb", "Pt", "Pb", "Pt", "Pb", "Pt", "Pt", "Pt", "Pt", "Pt", "Pt", "Pt", "Pt", "Pt", "Pt", "Pt", "Pt"], "cartesian_positions_angstrom": [[-4.905, -2.26, -16.075], [-7.36, 1.268, -15.589], [-1.526, -0.307, -15.689], [-2.507, -3.05, -15.55], [-3.333, -5.946, -15.231], [-6.66, -7.704, -15.074], [-4.34, 0.577, -15.345], [-6.102, -4.657, -15.307], [-3.959, -8.644, -15.382], [-9.658, -6.444, -15.122], [-8.086, -2.513, -14.879], [-4.452, -2.274, -13.759], [-6.505, -0.422, -13.499], [-5.156, -4.539, -13.136], [-4.566, -9.231, -13.185], [-2.154, -3.252, -13.217], [-7.238, 2.367, -13.082], [-4.76, 1.116, -13.138], [-2.545, 0.05, -13.117], [-9.857, -4.1, -13.257], [-7.334, -5.515, -12.938], [-8.132, 4.439, -12.35], [-3.028, -5.436, -12.446], [-8.352, 0.164, -12.196], [-6.143, -2.034, -11.801], [-4.792, 2.716, -11.436], [-7.995, -3.565, -11.679], [-6.499, -7.099, -11.402], [-4.329, -7.804, -11.274], [-2.198, -1.854, -11.081], [-9.683, -5.982, -11.791], [-4.412, -3.465, -11.004], [-9.345, -1.825, -10.914], [-3.358, 0.543, -10.864], [-7.818, 1.767, -10.437], [-7.44, 5.27, -9.921], [-3.66, -5.731, -9.89], [-7.517, -0.545, -9.802], [-7.823, -5.536, -10.033], [-4.992, -0.928, -9.844], [-5.299, -9.416, -9.769], [-5.631, 1.341, -9.608], [-2.313, -3.746, -9.551], [-9.66, -3.872, -9.592], [-5.832, -4.441, -9.413], [-7.711, 4.169, -7.815], [-7.685, -6.754, -7.906], [-5.763, 2.748, -7.709], [-3.894, -6.748, -7.704], [-5.83, -2.834, -7.649], [-5.77, -8.18, -7.761], [-3.959, -1.359, -7.693], [-7.74, -1.423, -7.63], [-1.981, -2.603, -7.567], [-9.684, -2.712, -7.579], [-5.8, -4.13, -5.697], [-5.778, 1.4, -5.77], [-1.929, -4.075, -5.744], [-5.778, -9.511, -5.801], [-9.631, -4.127, -5.727], [-3.883, 0.026, -5.791], [-7.706, -5.505, -5.846], [-0.019, -0.021, -5.798], [-3.857, -5.424, -5.767], [-7.684, 0.02, -5.77], [-3.846, -1.36, -3.846], [-7.693, -6.8, -3.846], [-7.693, 4.08, -3.846], [-3.846, -6.8, -3.846], [-7.693, -1.36, -3.846], [-5.77, -8.159, -3.846], [-5.77, -2.72, -3.846], [-9.616, -2.72, -3.846], [-1.923, -2.72, -3.846], [-5.77, 2.72, -3.846], [-5.77, -9.519, -1.923], [-5.77, -4.08, -1.923], [-9.616, -4.08, -1.923], [-1.923, -4.08, -1.923], [-5.77, 1.36, -1.923], [-3.846, -5.44, -1.923], [-3.846, 0.0, -1.923], [-7.693, 0.0, -1.923], [0.0, 0.0, -1.923], [-7.693, -5.44, -1.923], [-3.846, -6.8, 0.0], [-3.846, -1.36, 0.0], [-7.693, -1.36, 0.0], [-7.693, 4.08, 0.0], [-7.693, -6.8, 0.0], [-1.923, -2.72, 0.0], [-5.77, -8.159, 0.0], [-5.77, 2.72, 0.0], [-9.616, -2.72, 0.0], [-5.77, -2.72, 0.0], [-1.923, -4.08, 1.923], [-5.77, -9.519, 1.923], [-5.77, 1.36, 1.923], [-9.616, -4.08, 1.923], [-5.77, -4.08, 1.923], [0.0, 0.0, 1.923], [-3.846, -5.44, 1.923], [-7.693, -5.44, 1.923], [-7.693, 0.0, 1.923], [-3.846, 0.0, 1.923], [-7.693, 4.08, 3.846], [-3.846, -6.8, 3.846], [-7.693, -6.8, 3.846], [-7.693, -1.36, 3.846], [-3.846, -1.36, 3.846], [-9.616, -2.72, 3.846], [-1.923, -2.72, 3.846], [-5.77, -2.72, 3.846], [-5.77, 2.72, 3.846], [-5.77, -8.159, 3.846], [-9.622, -4.109, 5.752], [-1.917, -4.101, 5.758], [-5.758, -4.082, 5.755], [-5.764, 1.366, 5.783], [-5.756, -9.492, 5.803], [-7.695, -0.019, 5.78], [-0.013, -0.005, 5.775], [-3.824, 0.013, 5.77], [-7.678, -5.442, 5.775], [-3.836, -5.442, 5.758], [-3.789, -1.36, 7.681], [-7.755, -1.48, 7.649], [-5.736, -2.697, 7.655], [-1.89, -2.754, 7.678], [-9.686, -2.834, 7.717], [-7.717, 4.099, 7.717], [-5.72, -8.144, 7.764], [-3.807, -6.785, 7.68], [-5.756, 2.789, 7.671], [-7.644, -6.772, 7.723], [-3.716, 0.083, 9.539], [-9.755, -4.271, 9.643], [-7.613, -0.04, 9.504], [-5.682, 1.269, 9.432], [-3.765, -5.416, 9.604], [-7.649, -5.364, 9.632], [-5.707, -9.391, 9.779], [-5.669, -4.028, 9.579], [-1.841, -4.001, 9.711], [-0.237, -0.264, 9.812], [-9.564, -2.812, 11.488], [-1.4, -2.218, 11.274], [-7.54, -1.634, 11.315], [-3.88, -6.803, 11.522], [-5.383, -2.605, 11.464], [-7.74, -6.884, 11.418], [-5.796, -8.234, 11.882], [-3.503, -1.058, 11.556], [-6.327, 4.33, 11.512], [-6.365, 2.068, 11.508], [-8.224, 0.613, 11.885], [-2.648, -3.642, 12.697], [-3.895, -9.162, 13.091], [-9.246, -4.391, 13.249], [-2.57, -5.968, 13.521], [-4.858, -4.618, 12.646], [-6.96, -3.724, 13.556], [-3.06, 0.204, 13.528], [-0.204, -0.516, 13.955], [-7.046, -6.202, 13.67], [-6.177, -8.379, 14.356], [-7.816, -0.688, 13.865], [-9.413, -6.833, 13.789], [-6.292, 1.247, 13.824], [-4.823, -5.929, 14.713], [-2.253, -2.332, 14.662], [-3.716, -7.979, 15.152], [-7.632, 2.84, 15.137], [-6.417, -2.105, 15.151], [-0.877, 0.829, 15.793], [-2.736, -4.455, 15.448], [-4.266, -1.051, 15.076], [-5.096, 2.418, 15.534], [-8.944, -0.668, 16.105], [-6.778, 0.394, 16.119], [-5.038, -3.974, 17.016], [-8.155, -3.266, 17.128], [-6.685, 2.499, 17.299], [-3.216, 1.243, 16.197], [-10.155, -5.565, 17.481], [-5.102, -0.758, 17.276], [-7.138, -6.768, 17.568], [-1.245, 0.698, 18.096], [-2.107, -1.977, 17.666], [-3.71, -7.341, 17.895], [-8.302, -0.248, 18.342], [-5.262, -5.524, 19.346], [-1.995, -6.685, 19.95], [-3.005, -9.304, 19.794], [-7.878, -4.552, 19.704], [-5.068, 3.234, 19.556], [-6.184, -8.276, 19.663], [-3.592, 0.105, 19.347], [-0.007, -1.335, 19.626], [-1.254, -3.881, 19.642], [-6.275, 0.732, 19.3], [-6.945, -1.952, 19.303], [-4.304, -2.732, 19.362], [-3.245, -4.718, 21.495], [-4.322, -7.344, 21.576], [-9.024, -3.076, 22.023], [-9.758, -5.728, 21.568], [-7.019, -6.513, 21.718], [-4.176, 1.575, 21.684], [-1.362, 0.557, 21.296], [-2.398, -1.951, 21.315], [-7.055, 2.276, 21.625], [-7.863, -0.467, 21.796], [-5.093, -1.066, 21.651], [-5.961, -3.817, 21.593], [-4.947, -5.502, 23.744], [-2.336, -6.548, 23.68], [-3.613, -9.184, 23.504], [-7.729, -4.818, 23.803], [-5.207, 3.409, 23.582], [-6.218, -8.315, 23.728], [-2.992, -0.262, 23.706], [-0.353, -1.138, 23.31], [-1.37, -3.896, 23.563], [-6.262, 0.569, 23.75], [-6.739, -2.257, 23.804], [-3.97, -2.857, 23.628]]}}, {"contact_face": "(100)", "contact_strains_percent": [-0.3, -6.0], "area_angstrom2": 62.8, "formula": "Pb12Pt45Si73", "electron_barrier_eV": 0.63, "hole_barrier_eV": 0.48, "interface_energy_J_per_m2": -1.99, "depth_of_the_deepest_atom_whose_bonding_differs_from_the_bulks_angstrom": 3.8, "k_mesh": [6, 2, 1], "largest_force_eV_per_angstrom": 0.088, "relaxation_settled": true, "thickest_mixed_layer_angstrom": 7.1, "contact_atoms": 57, "contact_atoms_over_3.6_angstrom_from_the_semiconductors": 21, "structure_from_the_learned_potential": {"lattice_angstrom": [[0.0, 5.44, 0.0], [-11.539, 0.0, 0.0], [-4.447, 0.591, 39.164]], "species": ["Pt", "Pb", "Pb", "Pt", "Pb", "Pt", "Pb", "Si", "Si", "Si", "Si", "Pt", "Si", "Pt", "Pt", "Pt", "Si", "Pt", "Pt", "Si", "Si", "Pt", "Si", "Si", "Si", "Pt", "Pt", "Pt", "Si", "Si", "Si", "Si", "Si", "Si", "Si", "Si", "Si", "Si", "Si", "Si", "Si", "Si", "Si", "Si", "Si", "Si", "Si", "Si", "Si", "Si", "Si", "Si", "Si", "Si", "Si", "Si", "Si", "Si", "Si", "Si", "Si", "Si", "Si", "Si", "Si", "Si", "Si", "Si", "Si", "Si", "Si", "Si", "Si", "Si", "Si", "Si", "Si", "Si", "Si", "Si", "Pt", "Si", "Si", "Si", "Si", "Pt", "Si", "Pt", "Pt", "Pt", "Pt", "Pt", "Pt", "Si", "Si", "Pt", "Si", "Si", "Pt", "Pb", "Pt", "Pt", "Pb", "Pb", "Pb", "Si", "Pt", "Pt", "Pt", "Pt", "Pt", "Pt", "Pt", "Pt", "Pt", "Pb", "Pt", "Pb", "Pt", "Pb", "Pt", "Pb", "Pt", "Pt", "Pt", "Pt", "Pt", "Pt", "Pt", "Pt"], "cartesian_positions_angstrom": [[-3.251, 1.28, -15.463], [-0.293, 0.9, -15.001], [-9.372, 3.626, -15.152], [-6.448, 3.719, -15.594], [-3.629, 3.995, -15.142], [-0.845, 3.578, -15.241], [-6.338, 1.036, -15.191], [-3.53, 1.368, -13.109], [-6.502, 3.914, -13.278], [-9.718, 1.153, -12.761], [-1.235, 3.488, -12.87], [-3.549, 3.834, -12.332], [-1.93, 0.35, -11.664], [-11.124, 4.871, -11.724], [-8.167, 4.96, -11.772], [-7.488, 2.237, -11.981], [-9.539, 3.182, -11.188], [-5.51, 0.328, -12.228], [-0.18, 2.103, -11.171], [-5.195, 2.538, -11.271], [-2.971, 0.184, -9.546], [-9.275, 1.328, -9.761], [-7.346, 0.031, -9.483], [-11.28, 0.246, -9.409], [-1.496, 2.546, -9.132], [-3.72, 3.412, -9.43], [-5.223, 0.992, -9.465], [-1.422, 0.54, -7.681], [-9.422, 2.587, -7.818], [-11.447, 3.877, -7.845], [-7.521, 3.964, -7.685], [-5.63, 2.543, -7.728], [-3.563, 3.619, -7.1], [-2.373, 1.865, -5.963], [-9.594, 1.323, -5.807], [-5.819, 1.304, -5.753], [0.092, -0.129, -5.888], [-7.693, -0.07, -5.795], [-3.861, 0.036, -5.722], [0.0, 4.08, -3.846], [-7.693, 4.08, -3.846], [-3.846, 4.08, -3.846], [-9.616, 2.72, -3.846], [-5.77, 2.72, -3.846], [-1.923, 2.72, -3.846], [-9.616, 1.36, -1.923], [-5.77, 1.36, -1.923], [-1.923, 1.36, -1.923], [-7.693, 0.0, -1.923], [-3.846, 0.0, -1.923], [0.0, 0.0, -1.923], [-7.693, 4.08, 0.0], [-3.846, 4.08, 0.0], [0.0, 4.08, 0.0], [-5.77, 2.72, 0.0], [-1.923, 2.72, 0.0], [-9.616, 2.72, 0.0], [-5.77, 1.36, 1.923], [-1.923, 1.36, 1.923], [-9.616, 1.36, 1.923], [-3.846, 0.0, 1.923], [0.0, 0.0, 1.923], [-7.693, 0.0, 1.923], [-3.846, 4.08, 3.846], [0.0, 4.08, 3.846], [-7.693, 4.08, 3.846], [-1.923, 2.72, 3.846], [-9.616, 2.72, 3.846], [-5.77, 2.72, 3.846], [-1.929, 1.419, 5.807], [-9.641, 1.256, 5.711], [-5.742, 1.394, 5.81], [-0.061, -0.006, 5.78], [-7.671, -0.028, 5.822], [-3.83, 0.049, 5.701], [-3.746, 4.356, 7.724], [-5.592, 2.784, 7.765], [-9.718, 2.603, 7.577], [-7.72, 3.882, 7.666], [-11.499, 4.105, 7.746], [-3.174, 0.937, 8.866], [-1.964, 2.795, 7.788], [-10.627, 1.809, 9.635], [-5.249, 1.689, 9.895], [-8.198, 4.436, 9.867], [-10.806, 4.897, 9.927], [-1.488, 0.267, 10.295], [-1.209, 2.684, 10.362], [-3.981, 0.327, 11.486], [-3.902, 3.076, 11.421], [-6.781, 0.36, 11.196], [-6.69, 3.059, 11.21], [-9.419, 2.874, 11.368], [-9.228, 0.571, 11.496], [-2.207, 1.766, 12.448], [-1.614, 4.694, 12.481], [-5.401, 4.413, 12.723], [-10.867, 4.309, 12.588], [-8.696, 4.731, 13.522], [-7.718, 1.995, 13.853], [-1.915, 1.258, 14.664], [-6.1, 4.231, 14.878], [-4.824, 1.453, 15.26], [-10.759, 1.713, 15.068], [-2.317, 4.003, 15.313], [-8.391, 4.594, 15.886], [-7.221, 2.782, 17.064], [-4.53, 3.883, 17.071], [-3.038, 0.815, 17.268], [-0.411, -0.102, 17.132], [-1.0, 2.56, 17.316], [-9.958, 3.514, 17.237], [-9.302, 0.832, 17.298], [-6.644, 0.115, 17.311], [-4.932, 4.593, 19.76], [-5.022, 1.864, 19.038], [-2.322, 1.534, 19.871], [-2.198, 4.267, 19.2], [-10.893, 4.459, 19.784], [-10.909, 1.709, 19.548], [-7.752, 1.519, 19.653], [-7.978, 4.255, 19.477], [-6.376, 3.009, 21.573], [-3.683, 3.0, 21.78], [-3.626, 0.284, 21.94], [-0.868, 0.338, 21.845], [-0.931, 3.05, 21.689], [-9.315, 3.001, 21.628], [-9.286, 0.311, 21.706], [-6.392, 0.301, 21.792]]}, "structure_relaxed_in_r2scan": {"lattice_angstrom": [[0.0, 5.44, 0.0], [-11.539, 0.0, 0.0], [-4.298, 0.592, 39.203]], "species": ["Pt", "Pb", "Pb", "Pt", "Pb", "Pt", "Pb", "Si", "Si", "Si", "Si", "Pt", "Si", "Pt", "Pt", "Pt", "Si", "Pt", "Pt", "Si", "Si", "Pt", "Si", "Si", "Si", "Pt", "Pt", "Pt", "Si", "Si", "Si", "Si", "Si", "Si", "Si", "Si", "Si", "Si", "Si", "Si", "Si", "Si", "Si", "Si", "Si", "Si", "Si", "Si", "Si", "Si", "Si", "Si", "Si", "Si", "Si", "Si", "Si", "Si", "Si", "Si", "Si", "Si", "Si", "Si", "Si", "Si", "Si", "Si", "Si", "Si", "Si", "Si", "Si", "Si", "Si", "Si", "Si", "Si", "Si", "Si", "Pt", "Si", "Si", "Si", "Si", "Pt", "Si", "Pt", "Pt", "Pt", "Pt", "Pt", "Pt", "Si", "Si", "Pt", "Si", "Si", "Pt", "Pb", "Pt", "Pt", "Pb", "Pb", "Pb", "Si", "Pt", "Pt", "Pt", "Pt", "Pt", "Pt", "Pt", "Pt", "Pt", "Pb", "Pt", "Pb", "Pt", "Pb", "Pt", "Pb", "Pt", "Pt", "Pt", "Pt", "Pt", "Pt", "Pt", "Pt"], "cartesian_positions_angstrom": [[-3.531, 1.21, -15.568], [-0.64, 0.996, -15.121], [-9.383, 3.522, -15.076], [-6.562, 3.692, -15.538], [-3.596, 3.91, -15.325], [-0.712, 3.701, -15.198], [-6.416, 1.021, -15.181], [-3.543, 1.366, -13.207], [-6.283, 3.919, -13.241], [-9.577, 1.236, -12.798], [-1.244, 3.585, -12.884], [-3.6, 3.875, -12.474], [-1.875, 0.439, -11.729], [-11.047, 4.952, -11.785], [-8.105, 5.042, -11.749], [-7.346, 2.34, -11.88], [-9.481, 3.227, -11.263], [-5.49, 0.445, -12.242], [-0.146, 2.186, -11.253], [-5.071, 2.608, -11.182], [-2.86, 0.259, -9.577], [-9.204, 1.408, -9.763], [-7.27, 0.096, -9.468], [-11.205, 0.314, -9.501], [-1.398, 2.625, -9.181], [-3.584, 3.492, -9.454], [-5.131, 1.051, -9.422], [-1.274, 0.65, -7.747], [-9.377, 2.647, -7.804], [-11.366, 3.955, -7.89], [-7.478, 4.003, -7.68], [-5.641, 2.534, -7.65], [-3.594, 3.569, -7.101], [-2.341, 1.816, -5.972], [-9.582, 1.351, -5.816], [-5.811, 1.265, -5.707], [0.101, -0.118, -5.884], [-7.699, -0.057, -5.78], [-3.849, 0.011, -5.732], [0.0, 4.08, -3.846], [-7.693, 4.08, -3.846], [-3.846, 4.08, -3.846], [-9.616, 2.72, -3.846], [-5.77, 2.72, -3.846], [-1.923, 2.72, -3.846], [-9.616, 1.36, -1.923], [-5.77, 1.36, -1.923], [-1.923, 1.36, -1.923], [-7.693, 0.0, -1.923], [-3.846, 0.0, -1.923], [0.0, 0.0, -1.923], [-7.693, 4.08, 0.0], [-3.846, 4.08, 0.0], [0.0, 4.08, 0.0], [-5.77, 2.72, 0.0], [-1.923, 2.72, 0.0], [-9.616, 2.72, 0.0], [-5.77, 1.36, 1.923], [-1.923, 1.36, 1.923], [-9.616, 1.36, 1.923], [-3.846, 0.0, 1.923], [0.0, 0.0, 1.923], [-7.693, 0.0, 1.923], [-3.846, 4.08, 3.846], [0.0, 4.08, 3.846], [-7.693, 4.08, 3.846], [-1.923, 2.72, 3.846], [-9.616, 2.72, 3.846], [-5.77, 2.72, 3.846], [-1.928, 1.439, 5.833], [-9.635, 1.264, 5.699], [-5.744, 1.385, 5.808], [-0.057, 0.014, 5.763], [-7.672, -0.033, 5.814], [-3.823, 0.051, 5.707], [-3.768, 4.312, 7.713], [-5.617, 2.78, 7.752], [-9.745, 2.606, 7.564], [-7.742, 3.869, 7.642], [-11.495, 4.146, 7.708], [-3.138, 0.903, 8.794], [-1.926, 2.838, 7.823], [-10.64, 1.866, 9.644], [-5.214, 1.686, 9.893], [-8.195, 4.447, 9.833], [-10.835, 4.955, 9.928], [-1.485, 0.316, 10.307], [-1.25, 2.672, 10.354], [-4.014, 0.272, 11.417], [-3.891, 3.044, 11.453], [-6.785, 0.354, 11.149], [-6.659, 3.064, 11.144], [-9.401, 2.93, 11.345], [-9.209, 0.58, 11.477], [-2.31, 1.653, 12.516], [-1.625, 4.68, 12.41], [-5.437, 4.404, 12.715], [-10.946, 4.163, 12.632], [-8.896, 4.812, 13.547], [-7.692, 2.077, 13.755], [-2.005, 1.139, 14.736], [-6.157, 4.274, 14.873], [-4.891, 1.424, 15.401], [-10.79, 1.624, 14.943], [-2.432, 3.887, 15.323], [-8.425, 4.657, 15.87], [-7.282, 2.831, 17.088], [-4.669, 3.942, 17.101], [-3.025, 0.728, 17.358], [-0.454, -0.224, 17.028], [-0.939, 2.438, 17.264], [-9.945, 3.423, 17.118], [-9.447, 0.772, 17.361], [-6.766, 0.19, 17.299], [-4.704, 4.694, 19.765], [-5.0, 1.958, 19.085], [-2.319, 1.502, 19.93], [-2.045, 4.209, 19.221], [-10.721, 4.497, 19.582], [-10.928, 1.735, 19.614], [-7.736, 1.529, 19.669], [-7.823, 4.267, 19.568], [-6.214, 3.021, 21.586], [-3.521, 3.028, 21.875], [-3.473, 0.294, 22.055], [-0.742, 0.403, 21.898], [-0.807, 3.154, 21.615], [-9.343, 3.026, 21.596], [-9.341, 0.315, 21.697], [-6.284, 0.311, 21.772]]}}, {"contact_face": "(110)", "contact_strains_percent": [-6.0, -6.0], "area_angstrom2": 41.8, "formula": "Pb8Pt31Si51", "electron_barrier_eV": 0.55, "hole_barrier_eV": 0.57, "interface_energy_J_per_m2": -2.16, "rough_electron_barriers_at_the_semiconductors_upper_and_lower_faces_from_the_field_in_its_middle_eV": [0.43, 0.67], "depth_of_the_deepest_atom_whose_bonding_differs_from_the_bulks_angstrom": 5.7, "k_mesh": [4, 4, 1], "largest_force_eV_per_angstrom": 0.053, "relaxation_settled": true, "thickest_mixed_layer_angstrom": 5.6, "contact_atoms": 39, "contact_atoms_over_3.6_angstrom_from_the_semiconductors": 16, "structure_from_the_learned_potential": {"lattice_angstrom": [[3.846, 5.44, 0.0], [-3.846, 5.44, 0.0], [0.056, -1.746, 39.893]], "species": ["Pt", "Pt", "Pt", "Pt", "Pt", "Si", "Pb", "Pt", "Pb", "Pt", "Si", "Pt", "Pt", "Si", "Pt", "Si", "Pt", "Si", "Si", "Si", "Si", "Si", "Si", "Si", "Si", "Si", "Si", "Si", "Si", "Si", "Si", "Si", "Si", "Si", "Si", "Si", "Si", "Si", "Si", "Si", "Si", "Si", "Si", "Si", "Si", "Si", "Si", "Si", "Si", "Si", "Si", "Si", "Si", "Si", "Si", "Si", "Si", "Pt", "Si", "Si", "Pt", "Pt", "Si", "Si", "Pt", "Si", "Pt", "Pt", "Pt", "Si", "Pb", "Pt", "Si", "Pb", "Pt", "Pt", "Pt", "Pt", "Pt", "Pt", "Pb", "Pb", "Pt", "Pt", "Pt", "Pt", "Pt", "Pt", "Pb", "Pb"], "cartesian_positions_angstrom": [[0.684, 1.791, -17.533], [0.668, 9.88, -17.383], [0.889, 7.266, -17.154], [0.838, 4.384, -17.088], [-1.332, 5.919, -16.004], [1.209, 5.867, -15.282], [-1.129, 3.221, -15.296], [-0.125, 0.602, -15.242], [-1.045, 8.642, -15.266], [-0.344, 6.218, -13.456], [-2.806, 6.186, -13.216], [2.122, 5.109, -13.104], [-1.836, 4.08, -12.545], [0.95, 7.475, -11.984], [-1.654, 8.004, -11.696], [0.413, 4.18, -11.677], [-0.487, 1.806, -11.608], [-0.112, 9.809, -11.533], [-1.836, 6.835, -9.687], [1.866, 6.832, -9.634], [0.031, 5.357, -9.636], [0.028, 0.107, -9.538], [-1.888, 8.147, -7.714], [1.904, 8.195, -7.716], [0.025, 4.045, -7.696], [-0.006, 9.55, -7.657], [-1.908, 6.799, -5.776], [1.915, 6.812, -5.787], [-3.848, 5.462, -5.751], [0.007, 5.427, -5.779], [0.0, 9.519, -3.846], [0.0, 4.08, -3.846], [1.923, 2.72, -3.846], [-1.923, 2.72, -3.846], [-1.923, 6.8, -1.923], [1.923, 6.8, -1.923], [-3.846, 5.44, -1.923], [0.0, 5.44, -1.923], [0.0, 9.519, 0.0], [0.0, 4.08, 0.0], [-1.923, 8.159, 0.0], [-1.923, 2.72, 0.0], [-1.923, 6.8, 1.923], [1.923, 6.8, 1.923], [-3.846, 5.44, 1.923], [0.0, 5.44, 1.923], [0.0, 9.519, 3.846], [0.0, 4.08, 3.846], [-1.923, 8.159, 3.846], [-1.923, 2.72, 3.846], [-1.907, 6.686, 5.702], [1.764, 6.982, 5.879], [-3.803, 5.354, 5.882], [0.032, 5.462, 5.694], [0.622, 8.784, 7.026], [-2.24, 6.814, 8.017], [0.611, 5.164, 7.958], [2.841, 6.265, 8.103], [2.01, 8.712, 8.903], [-0.965, 9.323, 8.715], [0.62, 3.146, 9.119], [-1.114, 5.494, 9.642], [1.029, 6.66, 10.202], [0.301, 0.744, 10.273], [0.45, 9.24, 10.745], [1.977, 3.433, 11.397], [-0.246, 2.729, 11.667], [2.373, 5.678, 12.066], [-0.421, 6.976, 12.152], [1.594, 8.384, 12.88], [-2.966, 6.587, 13.7], [-0.952, 4.634, 13.978], [0.916, 6.129, 13.98], [-1.036, 9.274, 14.651], [1.562, 8.046, 15.241], [0.56, 2.766, 15.911], [0.696, 5.424, 16.188], [-2.927, 5.187, 16.151], [-1.11, 9.526, 17.792], [-1.157, 4.003, 17.798], [-1.19, 6.888, 17.492], [2.716, 6.766, 17.596], [0.769, 8.192, 19.363], [0.794, 2.737, 19.305], [0.712, 5.511, 19.225], [-3.014, 5.476, 19.317], [-1.133, 6.825, 20.924], [2.666, 6.825, 20.886], [-1.03, 4.091, 20.987], [-1.203, 9.542, 20.946]]}, "structure_relaxed_in_r2scan": {"lattice_angstrom": [[3.846, 5.44, 0.0], [-3.846, 5.44, 0.0], [0.109, -1.633, 39.926]], "species": ["Pt", "Pt", "Pt", "Pt", "Pt", "Si", "Pb", "Pt", "Pb", "Pt", "Si", "Pt", "Pt", "Si", "Pt", "Si", "Pt", "Si", "Si", "Si", "Si", "Si", "Si", "Si", "Si", "Si", "Si", "Si", "Si", "Si", "Si", "Si", "Si", "Si", "Si", "Si", "Si", "Si", "Si", "Si", "Si", "Si", "Si", "Si", "Si", "Si", "Si", "Si", "Si", "Si", "Si", "Si", "Si", "Si", "Si", "Si", "Si", "Pt", "Si", "Si", "Pt", "Pt", "Si", "Si", "Pt", "Si", "Pt", "Pt", "Pt", "Si", "Pb", "Pt", "Si", "Pb", "Pt", "Pt", "Pt", "Pt", "Pt", "Pt", "Pb", "Pb", "Pt", "Pt", "Pt", "Pt", "Pt", "Pt", "Pb", "Pb"], "cartesian_positions_angstrom": [[0.594, 1.776, -17.521], [0.607, 9.863, -17.47], [0.755, 7.242, -17.094], [0.735, 4.362, -17.036], [-1.451, 5.862, -15.99], [1.155, 5.822, -15.246], [-1.219, 3.149, -15.33], [-0.191, 0.523, -15.228], [-1.105, 8.627, -15.349], [-0.427, 6.279, -13.491], [-2.891, 6.186, -13.211], [2.029, 5.106, -13.064], [-1.897, 4.088, -12.619], [0.922, 7.483, -12.046], [-1.702, 8.006, -11.653], [0.325, 4.163, -11.638], [-0.579, 1.806, -11.588], [-0.15, 9.809, -11.523], [-1.819, 6.822, -9.644], [1.945, 6.804, -9.575], [0.06, 5.399, -9.619], [0.074, 0.074, -9.502], [-1.872, 8.147, -7.7], [1.954, 8.201, -7.69], [0.059, 4.068, -7.684], [0.024, 9.524, -7.626], [-1.896, 6.799, -5.771], [1.936, 6.812, -5.779], [-3.831, 5.46, -5.745], [0.024, 5.434, -5.771], [0.0, 9.519, -3.846], [0.0, 4.08, -3.846], [1.923, 2.72, -3.846], [-1.923, 2.72, -3.846], [-1.923, 6.8, -1.923], [1.923, 6.8, -1.923], [-3.846, 5.44, -1.923], [0.0, 5.44, -1.923], [0.0, 9.519, 0.0], [0.0, 4.08, 0.0], [-1.923, 8.159, 0.0], [-1.923, 2.72, 0.0], [-1.923, 6.8, 1.923], [1.923, 6.8, 1.923], [-3.846, 5.44, 1.923], [0.0, 5.44, 1.923], [0.0, 9.519, 3.846], [0.0, 4.08, 3.846], [-1.923, 8.159, 3.846], [-1.923, 2.72, 3.846], [-1.834, 6.677, 5.686], [1.792, 6.967, 5.847], [-3.721, 5.335, 5.866], [0.088, 5.426, 5.726], [0.713, 8.766, 6.966], [-2.192, 6.78, 7.988], [0.696, 5.228, 8.015], [2.942, 6.258, 8.034], [2.058, 8.579, 8.883], [-0.896, 9.304, 8.662], [0.652, 3.123, 9.064], [-1.116, 5.389, 9.602], [0.749, 6.565, 10.759], [0.341, 0.551, 10.177], [0.531, 9.034, 10.76], [1.969, 3.493, 11.119], [0.048, 2.381, 11.718], [2.437, 5.507, 12.062], [-1.062, 6.946, 12.2], [2.016, 8.915, 12.68], [-3.486, 6.544, 14.12], [-1.149, 5.019, 14.196], [0.788, 6.237, 13.666], [-1.132, 9.067, 14.462], [1.535, 8.09, 14.896], [0.511, 2.967, 16.082], [0.89, 5.573, 15.984], [-3.07, 4.924, 16.317], [-1.262, 9.474, 17.847], [-1.158, 4.063, 17.948], [-1.167, 6.827, 17.372], [2.676, 6.815, 17.618], [0.701, 8.235, 19.364], [0.751, 2.771, 19.387], [0.716, 5.561, 19.271], [-3.092, 5.53, 19.285], [-1.178, 6.89, 20.89], [2.634, 6.887, 20.885], [-1.071, 4.171, 21.015], [-1.262, 9.615, 21.015]]}}, {"contact_face": "(110)", "contact_strains_percent": [-6.0, -6.0], "area_angstrom2": 62.8, "formula": "Pb13Pt42Si74", "electron_barrier_eV": 0.66, "hole_barrier_eV": 0.46, "interface_energy_J_per_m2": -2.17, "rough_electron_barriers_at_the_semiconductors_upper_and_lower_faces_from_the_field_in_its_middle_eV": [0.76, 0.57], "depth_of_the_deepest_atom_whose_bonding_differs_from_the_bulks_angstrom": 4.0, "k_mesh": [4, 4, 1], "largest_force_eV_per_angstrom": 0.113, "relaxation_settled": true, "thickest_mixed_layer_angstrom": 5.8, "contact_atoms": 55, "contact_atoms_over_3.6_angstrom_from_the_semiconductors": 16, "structure_from_the_learned_potential": {"lattice_angstrom": [[3.846, 5.44, 0.0], [-7.693, 5.44, 0.0], [1.839, -2.989, 38.857]], "species": ["Pt", "Pt", "Pb", "Pt", "Pb", "Si", "Pt", "Si", "Pt", "Pb", "Pt", "Si", "Pt", "Si", "Pt", "Si", "Pt", "Pt", "Si", "Si", "Si", "Pt", "Si", "Pt", "Si", "Pt", "Si", "Pt", "Pt", "Si", "Si", "Si", "Si", "Si", "Si", "Si", "Si", "Si", "Si", "Si", "Si", "Si", "Si", "Si", "Si", "Si", "Si", "Si", "Si", "Si", "Si", "Si", "Si", "Si", "Si", "Si", "Si", "Si", "Si", "Si", "Si", "Si", "Si", "Si", "Si", "Si", "Si", "Si", "Si", "Si", "Si", "Si", "Si", "Si", "Si", "Si", "Si", "Si", "Si", "Si", "Si", "Si", "Si", "Pt", "Si", "Si", "Pt", "Si", "Pt", "Pt", "Si", "Si", "Pt", "Pb", "Si", "Si", "Pt", "Pt", "Pt", "Pb", "Pt", "Pb", "Si", "Si", "Pb", "Pt", "Pt", "Pt", "Pt", "Pt", "Pt", "Pt", "Pt", "Pt", "Pb", "Pb", "Pb", "Pt", "Pt", "Pt", "Pt", "Pt", "Pt", "Pt", "Pt", "Pt", "Pb", "Pb", "Pb"], "cartesian_positions_angstrom": [[-4.074, 5.204, -16.158], [1.024, 7.228, -15.878], [1.882, 3.952, -16.245], [-6.841, 5.445, -15.855], [-1.652, 6.533, -14.655], [-0.774, 1.269, -14.806], [-0.651, 3.632, -14.749], [-3.156, 3.733, -14.588], [1.009, 6.043, -13.371], [-5.068, 6.271, -13.686], [-3.782, 10.635, -13.095], [0.824, 3.782, -12.925], [-3.8, 3.802, -12.262], [-2.396, 8.911, -12.093], [-0.958, 2.485, -12.104], [-0.521, 6.957, -11.805], [-2.852, 6.511, -11.787], [-5.056, 8.515, -11.675], [-1.72, 4.403, -10.996], [2.31, 5.608, -11.381], [0.843, 1.935, -10.592], [-6.822, 4.978, -10.254], [-4.464, 5.486, -10.217], [-2.86, 2.096, -9.963], [-0.415, 5.636, -9.399], [-3.688, 7.721, -9.357], [-3.468, 3.954, -8.623], [1.895, 4.764, -9.222], [0.589, 1.482, -8.19], [-2.46, 6.13, -8.217], [-1.627, 2.44, -7.9], [-3.197, 9.78, -7.909], [-5.227, 8.312, -7.688], [0.186, 3.997, -7.67], [-1.171, 9.001, -6.971], [-1.8, 6.845, -5.926], [-5.729, 6.887, -5.796], [-1.934, 1.363, -5.801], [-3.96, 5.372, -5.791], [0.013, 0.032, -5.84], [0.049, 5.383, -5.764], [-3.846, 4.08, -3.846], [-3.846, 9.519, -3.846], [0.0, 4.08, -3.846], [-1.923, 8.159, -3.846], [1.923, 2.72, -3.846], [-1.923, 2.72, -3.846], [-1.923, 6.8, -1.923], [-5.77, 6.8, -1.923], [-1.923, 1.36, -1.923], [-3.846, 5.44, -1.923], [0.0, 0.0, -1.923], [0.0, 5.44, -1.923], [-3.846, 4.08, 0.0], [-3.846, 9.519, 0.0], [0.0, 4.08, 0.0], [-1.923, 8.159, 0.0], [1.923, 2.72, 0.0], [-1.923, 2.72, 0.0], [-1.923, 6.8, 1.923], [-5.77, 6.8, 1.923], [-1.923, 1.36, 1.923], [-3.846, 5.44, 1.923], [0.0, 0.0, 1.923], [0.0, 5.44, 1.923], [-3.846, 4.08, 3.846], [-3.846, 9.519, 3.846], [0.0, 4.08, 3.846], [-1.923, 8.159, 3.846], [1.923, 2.72, 3.846], [-1.923, 2.72, 3.846], [0.029, 3.906, 7.73], [-1.899, 6.761, 5.773], [-5.758, 6.836, 5.797], [-1.98, 1.353, 5.786], [-3.858, 5.479, 5.698], [-0.007, 0.052, 5.78], [0.004, 5.358, 5.808], [-3.854, 4.294, 7.694], [-1.881, 8.258, 7.592], [-3.819, 9.624, 7.751], [-2.029, 2.727, 7.704], [-5.606, 8.073, 7.825], [-0.171, 5.072, 9.744], [-2.14, 5.972, 8.864], [1.158, 7.058, 9.709], [-4.644, 5.933, 9.31], [-7.076, 5.46, 9.735], [-2.818, 7.984, 9.809], [1.202, 2.441, 10.09], [-0.678, 3.382, 11.359], [-4.981, 4.007, 10.695], [2.814, 6.422, 11.262], [-1.504, 6.527, 11.918], [-4.646, 7.559, 11.636], [1.675, 4.319, 11.678], [-3.351, 9.652, 11.872], [-3.002, 3.023, 11.688], [-4.196, 5.36, 12.532], [-0.07, 1.507, 14.233], [2.407, 3.457, 13.842], [0.212, 5.453, 14.343], [-4.716, 6.697, 14.401], [-2.931, 3.684, 14.056], [-2.397, 8.938, 14.383], [-2.61, 5.858, 15.026], [-0.25, 7.876, 15.67], [-1.444, 3.372, 15.883], [3.635, 4.819, 16.148], [1.162, 3.756, 16.238], [-5.304, 5.493, 16.292], [-1.917, 8.64, 17.942], [0.254, 1.667, 17.672], [-1.267, 5.96, 17.41], [-4.49, 7.785, 17.579], [1.482, 6.333, 17.472], [-3.212, 4.211, 18.06], [-2.885, 6.494, 19.708], [-4.203, 10.24, 18.968], [-1.454, 2.692, 19.701], [-5.511, 5.771, 19.288], [0.777, 4.001, 18.961], [-0.194, 7.171, 19.659], [-5.051, 8.24, 20.62], [1.775, 5.593, 20.913], [-3.501, 4.058, 21.098], [0.409, 1.421, 21.349], [-0.898, 5.068, 21.386], [-2.364, 8.998, 20.804]]}, "structure_relaxed_in_r2scan": {"lattice_angstrom": [[3.846, 5.44, 0.0], [-7.693, 5.44, 0.0], [1.85, -2.64, 38.978]], "species": ["Pt", "Pt", "Pb", "Pt", "Pb", "Si", "Pt", "Si", "Pt", "Pb", "Pt", "Si", "Pt", "Si", "Pt", "Si", "Pt", "Pt", "Si", "Si", "Si", "Pt", "Si", "Pt", "Si", "Pt", "Si", "Pt", "Pt", "Si", "Si", "Si", "Si", "Si", "Si", "Si", "Si", "Si", "Si", "Si", "Si", "Si", "Si", "Si", "Si", "Si", "Si", "Si", "Si", "Si", "Si", "Si", "Si", "Si", "Si", "Si", "Si", "Si", "Si", "Si", "Si", "Si", "Si", "Si", "Si", "Si", "Si", "Si", "Si", "Si", "Si", "Si", "Si", "Si", "Si", "Si", "Si", "Si", "Si", "Si", "Si", "Si", "Si", "Pt", "Si", "Si", "Pt", "Si", "Pt", "Pt", "Si", "Si", "Pt", "Pb", "Si", "Si", "Pt", "Pt", "Pt", "Pb", "Pt", "Pb", "Si", "Si", "Pb", "Pt", "Pt", "Pt", "Pt", "Pt", "Pt", "Pt", "Pt", "Pt", "Pb", "Pb", "Pb", "Pt", "Pt", "Pt", "Pt", "Pt", "Pt", "Pt", "Pt", "Pt", "Pb", "Pb", "Pb"], "cartesian_positions_angstrom": [[-4.217, 4.395, -16.148], [0.902, 7.053, -15.789], [2.062, 3.654, -16.207], [-6.986, 5.22, -15.774], [-1.595, 6.315, -14.759], [-0.856, 1.172, -14.847], [-0.51, 3.499, -14.774], [-2.965, 3.499, -14.413], [0.967, 5.909, -13.259], [-4.977, 6.187, -14.042], [-3.865, 10.716, -13.011], [0.646, 3.66, -12.766], [-3.988, 3.801, -12.294], [-2.499, 8.735, -12.536], [-1.192, 2.476, -11.889], [-0.505, 6.94, -11.727], [-2.839, 6.468, -11.902], [-5.042, 8.309, -11.811], [-1.911, 4.451, -10.873], [2.19, 5.253, -11.254], [0.889, 1.396, -11.298], [-6.348, 4.587, -10.546], [-4.226, 5.408, -10.124], [-2.95, 1.455, -9.802], [-0.854, 5.525, -9.022], [-3.935, 7.585, -9.178], [-3.42, 3.547, -8.735], [1.928, 4.301, -9.043], [-0.126, 0.999, -9.13], [-2.812, 6.179, -7.693], [-1.502, 2.442, -7.751], [-3.404, 9.759, -8.068], [-6.034, 7.586, -8.035], [0.123, 4.094, -7.5], [-1.31, 9.024, -7.215], [-1.6, 7.125, -5.92], [-5.845, 6.816, -5.79], [-1.833, 1.329, -5.731], [-4.145, 5.222, -5.936], [0.02, -0.092, -5.832], [0.08, 5.509, -5.678], [-3.846, 4.08, -3.846], [-3.846, 9.519, -3.846], [0.0, 4.08, -3.846], [-1.923, 8.159, -3.846], [1.923, 2.72, -3.846], [-1.923, 2.72, -3.846], [-1.923, 6.8, -1.923], [-5.77, 6.8, -1.923], [-1.923, 1.36, -1.923], [-3.846, 5.44, -1.923], [0.0, 0.0, -1.923], [0.0, 5.44, -1.923], [-3.846, 4.08, 0.0], [-3.846, 9.519, 0.0], [0.0, 4.08, 0.0], [-1.923, 8.159, 0.0], [1.923, 2.72, 0.0], [-1.923, 2.72, 0.0], [-1.923, 6.8, 1.923], [-5.77, 6.8, 1.923], [-1.923, 1.36, 1.923], [-3.846, 5.44, 1.923], [0.0, 0.0, 1.923], [0.0, 5.44, 1.923], [-3.846, 4.08, 3.846], [-3.846, 9.519, 3.846], [0.0, 4.08, 3.846], [-1.923, 8.159, 3.846], [1.923, 2.72, 3.846], [-1.923, 2.72, 3.846], [-0.026, 3.95, 7.629], [-1.933, 6.778, 5.78], [-5.758, 6.854, 5.813], [-1.972, 1.342, 5.761], [-3.874, 5.469, 5.709], [0.006, 0.049, 5.773], [-0.026, 5.402, 5.761], [-3.879, 4.236, 7.674], [-1.896, 8.23, 7.647], [-3.797, 9.626, 7.746], [-2.036, 2.73, 7.655], [-5.662, 8.177, 7.807], [0.001, 5.002, 9.734], [-2.012, 5.857, 8.859], [1.244, 7.053, 9.67], [-4.501, 5.784, 9.394], [-6.957, 5.437, 9.687], [-2.644, 7.795, 9.934], [1.312, 2.386, 10.074], [-0.587, 3.364, 11.351], [-4.885, 3.902, 10.72], [2.923, 6.409, 11.202], [-1.221, 6.461, 12.068], [-4.516, 7.565, 11.584], [1.79, 4.298, 11.607], [-3.236, 9.659, 11.833], [-2.889, 2.965, 11.689], [-4.029, 5.393, 12.456], [-0.054, 1.55, 14.069], [2.511, 3.416, 13.745], [0.562, 5.383, 14.507], [-4.511, 6.69, 14.39], [-2.863, 3.684, 13.992], [-2.285, 9.153, 14.46], [-2.334, 5.949, 14.746], [-0.169, 7.866, 15.628], [-1.406, 3.376, 15.776], [3.35, 4.878, 15.991], [1.227, 3.319, 16.244], [-5.797, 6.038, 16.161], [-1.686, 9.223, 17.683], [-0.319, 1.619, 17.631], [-1.726, 6.492, 17.344], [-4.143, 7.709, 17.594], [0.993, 5.898, 17.729], [-2.882, 4.142, 18.076], [-3.039, 6.317, 19.889], [-4.199, 10.09, 18.873], [-1.576, 2.571, 19.852], [-5.712, 6.068, 19.208], [0.924, 3.501, 19.071], [-0.405, 7.364, 19.656], [-4.844, 8.247, 20.899], [1.857, 5.421, 20.831], [-3.357, 3.89, 21.533], [0.443, 1.441, 21.419], [-0.816, 5.035, 21.204], [-2.194, 9.149, 20.719]]}}], "notes_on_the_results": {"notes": ["in all of its cells the two crystals have mixed, so the interface isn't abrupt: the barrier there is that of the mixed layer found, and not of the contact's own crystal and face, and the interface energy includes the heat of that reaction, as far as this thin cell and short search let it go", "the search could add or remove atoms at the chemical potentials given, as if from a reservoir, and the interface energy includes what that gained; had the two crystals been their only source, with pure elements left over, the same cells would give −1.93 J/m², or less if those elements reacted in turn", "in cell 4 the thin contact has sheared, changed its structure or lost its order, as most atoms in its middle have left its crystal's sites, and the interface energy includes what that gained"]}, "run_times": ["structure search with the learned potential PET-MAD, 5 runs (90 to 227 atoms): 546 to 1,109 s each on 16 vCPUs (AMD EPYC).", "r²SCAN relaxation in our DFT code, 4 runs (90 to 227 atoms): 90 to 796 s each on 16 vCPUs (AMD EPYC).", "r²SCAN single point in our DFT code (227 atoms): 784 s on 60 vCPUs (Intel Xeon).", "r²SCAN single point in our DFT code, 3 runs (90 to 130 atoms): 61 to 287 s each on 16 vCPUs (AMD EPYC, Intel Xeon)."]}